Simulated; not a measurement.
{"material": "amorphous Al₆₀Zn₂₇P₁₃ oxide", "family": "silicate glasses and oxynitrides", "design": {"base": "Al", "second": "Zn", "second_percent": 27, "third": "P", "third_percent": 13, "fourth": null, "fourth_percent": 0, "nitrogen": 0}, "nominal_atomic_percent": {"Al": 24.05, "O": 59.92, "P": 5.21, "Zn": 10.82}, "method": "One cell of this glass, which learned potentials quenched from the melt and DFT then relaxed. One cell's values scatter about the glass's. Springs kept the hot anions from pairing. So fast a quench leaves more disorder than a real glass has, and the composition may really crystallise or unmix. VASP then calculated the cells in r²SCAN+rVV10 at one k-point, without spin. A cell counts as relaxed if no force is over 0.15 eV/Å. A learned potential proposes how the ions follow a strain or a field, and directions in which it slides are pinned. That can leave one cell's modulus a fifth too high. The moduli are Voigt's averages, an upper bound. Neighbours are counted within 1.32 times the cation's usual distance to its three nearest anions, and their means are over the cations. The mean bond length averages each kind of bond's median. The formation energy is from the elements' crystals and molecules, whose runs had their own cutoff and k-meshes, with no correction. The electrons' responses are plain r²SCAN's. The spectrum is of independent electrons on a finer mesh, with the empty bands raised by HSE06's shift. Tauc's line is fitted where α is 30,000 to 200,000 per cm, and no gap is given where it ends well below the cells' lowest transitions. The index is at 633 nm, from ε∞ in a finite field, with that spectrum's dispersion.", "check_against_measurements": {"summary": "Against measurements on dense films and bulk glasses of oxides and oxynitrides, this method's mean error, and its root-mean-square error in a change, were: density 1% low and 5% (45 cases); Young's modulus 18% low and 21% (29 cases); index 1% high and 3% (34 cases); dielectric constant κ 3% low and 37% (76 cases); Tauc gap 13% low and 23% (31 cases, and 1 with no value). Over amorphous materials of all sorts, they were 1% high and 2% for 50 bond lengths, and 1% high and 13% for 53 coordination numbers. No formation energy or thermal conductivity was compared.", "properties": {"density": {"bar": "met", "least_change_taken_as_resolved": "12%"}, "Young's modulus": {"bar": "missed, with an error in a change of 21% (23% among films), against a bar of 11% and 64% for predicting no change", "least_change_taken_as_resolved": "26%"}, "refractive index": {"bar": "missed, with an error in a change of 4.1% among films, against a bar of 3.5% and 19% for predicting no change", "least_change_taken_as_resolved": "7%"}, "dielectric constant κ": {"bar": "missed, with an error in a change of 37% (45% among films), against a bar of 15% and 90% for predicting no change", "least_change_taken_as_resolved": "45%"}, "Tauc gap": {"bar": "missed, with an error in a change of 23%, against a bar of 9% and 39% for predicting no change", "least_change_taken_as_resolved": "26%"}, "mean bond length": {"bar": "missed, with an error in a change of 2.7% among films, against a bar of 2% and 22% for predicting no change", "least_change_taken_as_resolved": "4%"}, "mean coordination number": {"bar": "missed, with an error in a change of 13% (15% among films), against a bar of 10% and 69% for predicting no change", "least_change_taken_as_resolved": "17%"}}}, "atoms_in_the_cell": {"Al": 25, "O": 61, "P": 5, "Zn": 11}, "density_g_per_cm3": 3.483, "youngs_modulus_gpa": 117.866, "mean_coordination": 4.415, "mean_bond_length_angstrom": 1.828, "formation_energy_ev_per_atom": -2.734, "static_dielectric_constant": 8.453, "refractive_index": 1.678, "tauc_gap_ev": 4.42, "bulk_modulus_gpa": 91.124, "shear_modulus_gpa": 45.883, "electronic_dielectric_constant": 2.768, "hse06_gap_between_levels_at_gamma_ev": 4.725, "failures": [], "structure_from_the_learned_potential": {"cubic_cell_side_angstrom": 10.627, "positions_angstrom": {"Al": [[9.377, 1.24, 1.04], [10.241, 5.189, 3.489], [1.793, 0.551, 5.906], [6.838, 9.928, 3.622], [7.105, 5.496, 9.423], [5.192, 2.989, 9.99], [8.289, 1.255, 6.005], [4.918, 7.63, 8.513], [4.511, 0.518, 8.228], [8.805, 2.954, 3.527], [5.723, 2.122, 2.677], [2.995, 9.288, 9.599], [10.604, 7.713, 2.252], [0.471, 2.951, 5.316], [2.433, 2.34, 8.075], [5.149, 7.712, 0.491], [6.929, 4.728, 4.256], [8.028, 9.032, 0.781], [9.964, 8.576, 5.539], [6.214, 0.358, 0.544], [8.024, 7.196, 3.388], [1.958, 1.278, 0.125], [1.687, 6.132, 5.038], [4.963, 7.325, 3.613], [2.604, 6.661, 2.343]], "O": [[3.051, 10.57, 0.12], [5.741, 8.0, 6.996], [7.736, 8.74, 2.59], [0.988, 6.44, 3.356], [1.925, 6.437, 8.542], [0.47, 0.722, 1.008], [4.496, 2.898, 6.364], [0.839, 7.528, 5.859], [2.871, 0.793, 7.33], [2.482, 2.559, 1.296], [7.011, 3.204, 3.286], [8.668, 4.739, 4.223], [6.888, 2.354, 5.997], [9.746, 8.684, 1.013], [6.185, 9.122, 0.594], [9.35, 8.475, 7.305], [0.193, 10.214, 5.775], [3.797, 7.803, 10.034], [9.181, 2.754, 0.245], [2.587, 4.938, 1.993], [1.342, 9.25, 9.065], [2.951, 9.951, 5.24], [4.385, 3.368, 2.674], [1.028, 2.317, 6.822], [4.348, 7.195, 1.949], [7.982, 6.502, 8.13], [5.575, 8.829, 4.246], [0.024, 8.888, 3.631], [9.56, 3.887, 8.708], [6.338, 5.223, 5.804], [5.792, 2.106, 0.77], [5.157, 1.486, 4.353], [4.331, 5.918, 8.103], [8.826, 0.958, 7.637], [10.341, 3.569, 2.782], [9.101, 1.323, 2.746], [4.159, 4.158, 0.257], [7.977, 10.541, 4.878], [3.203, 7.017, 4.094], [9.346, 6.482, 2.497], [4.028, 2.074, 9.047], [6.053, 6.818, 9.879], [2.62, 4.094, 8.266], [6.233, 4.03, 8.987], [0.195, 4.664, 0.17], [10.154, 7.141, 9.205], [5.411, 0.524, 6.634], [1.36, 1.657, 4.406], [1.248, 1.924, 9.341], [9.417, 2.336, 5.153], [8.538, 7.597, 5.023], [5.974, 0.439, 9.353], [0.655, 4.662, 4.985], [8.168, 8.679, 9.469], [6.253, 0.42, 2.391], [4.133, 9.373, 8.257], [8.351, 5.083, 10.558], [8.129, 0.186, 0.347], [1.479, 7.514, 1.189], [6.46, 6.297, 3.442], [2.766, 5.618, 6.3]], "P": [[5.439, 1.848, 5.79], [2.878, 5.489, 7.802], [9.523, 4.115, 10.216], [8.913, 7.685, 8.545], [3.458, 3.781, 1.549]], "Zn": [[10.25, 2.122, 8.25], [1.81, 8.79, 4.442], [7.109, 6.971, 6.221], [4.652, 9.321, 5.971], [7.729, 0.038, 8.811], [0.486, 9.469, 0.063], [0.987, 6.299, 10.302], [5.504, 4.331, 7.212], [0.948, 7.976, 7.745], [1.039, 2.208, 2.613], [9.966, 0.16, 4.015]]}}, "structure_relaxed_by_dft": {"cubic_cell_side_angstrom": 10.637, "positions_angstrom": {"Al": [[9.376, 1.249, 1.043], [10.247, 5.196, 3.499], [1.789, 0.553, 5.918], [6.84, 9.939, 3.626], [7.117, 5.507, 9.433], [5.195, 2.994, 10.001], [8.308, 1.247, 6.018], [4.927, 7.647, 8.525], [4.511, 0.521, 8.234], [8.812, 2.957, 3.538], [5.733, 2.12, 2.674], [2.988, 9.291, 9.615], [10.618, 7.714, 2.247], [0.471, 2.957, 5.333], [2.434, 2.349, 8.09], [5.158, 7.717, 0.496], [6.937, 4.739, 4.248], [8.037, 9.041, 0.78], [9.975, 8.581, 5.553], [6.226, 0.356, 0.542], [8.031, 7.215, 3.389], [1.953, 1.286, 0.138], [1.687, 6.142, 5.044], [4.96, 7.332, 3.614], [2.602, 6.663, 2.344]], "O": [[3.034, 10.578, 0.122], [5.77, 8.025, 7.021], [7.748, 8.759, 2.592], [0.989, 6.443, 3.356], [1.939, 6.44, 8.554], [0.458, 0.725, 1.003], [4.518, 2.906, 6.354], [0.829, 7.534, 5.86], [2.875, 0.806, 7.332], [2.482, 2.559, 1.306], [7.018, 3.21, 3.283], [8.675, 4.737, 4.236], [6.904, 2.346, 6.005], [9.752, 8.676, 1.008], [6.194, 9.126, 0.597], [9.345, 8.481, 7.31], [0.186, 10.222, 5.773], [3.81, 7.816, 10.045], [9.186, 2.764, 0.253], [2.602, 4.936, 2.008], [1.336, 9.25, 9.073], [2.951, 9.954, 5.258], [4.389, 3.356, 2.674], [1.027, 2.322, 6.839], [4.348, 7.199, 1.95], [7.988, 6.508, 8.141], [5.579, 8.835, 4.245], [0.027, 8.894, 3.627], [9.57, 3.888, 8.722], [6.34, 5.238, 5.795], [5.798, 2.106, 0.767], [5.182, 1.488, 4.356], [4.341, 5.94, 8.1], [8.832, 0.948, 7.657], [10.348, 3.574, 2.79], [9.101, 1.329, 2.75], [4.154, 4.149, 0.259], [7.976, 10.557, 4.878], [3.206, 7.024, 4.099], [9.353, 6.489, 2.511], [4.037, 2.077, 9.054], [6.063, 6.822, 9.895], [2.651, 4.1, 8.253], [6.233, 4.043, 9.004], [0.191, 4.668, 0.169], [10.167, 7.144, 9.199], [5.41, 0.531, 6.642], [1.375, 1.67, 4.425], [1.254, 1.94, 9.361], [9.434, 2.327, 5.156], [8.548, 7.613, 5.021], [5.97, 0.423, 9.363], [0.655, 4.667, 4.994], [8.18, 8.682, 9.479], [6.255, 0.416, 2.39], [4.12, 9.385, 8.259], [8.361, 5.087, 10.568], [8.134, 0.185, 0.35], [1.48, 7.509, 1.185], [6.468, 6.311, 3.436], [2.767, 5.644, 6.308]], "P": [[5.455, 1.847, 5.794], [2.892, 5.5, 7.805], [9.532, 4.118, 10.228], [8.922, 7.691, 8.552], [3.46, 3.778, 1.555]], "Zn": [[10.261, 2.113, 8.266], [1.819, 8.813, 4.418], [7.124, 6.984, 6.224], [4.653, 9.324, 5.988], [7.729, 0.001, 8.814], [0.454, 9.502, 0.046], [0.986, 6.305, 10.302], [5.528, 4.335, 7.21], [0.959, 7.976, 7.739], [1.041, 2.216, 2.629], [9.962, 0.148, 4.007]]}}, "run_times": ["melt and quench on the learned potential PET-MAD-S 1.6 (with VASP's single points, to correct its pressure), 6 runs (97 to 102 atoms): 3,187 to 6,411 s each on 4 vCPUs (AMD EPYC, Intel Xeon).", "r²SCAN+rVV10 relaxation in VASP, 6 runs (97 to 102 atoms): 453 to 850 s each on 16 vCPUs (AMD EPYC, Intel Xeon).", "r²SCAN response to a field in VASP, 4 runs (97 to 102 atoms): 1,052 to 1,454 s each on 16 vCPUs (AMD EPYC, Intel Xeon).", "r²SCAN+rVV10 force constants in VASP, 4 runs (97 to 102 atoms): 920 to 1,899 s each on 16 vCPUs (AMD EPYC, Intel Xeon).", "r²SCAN+rVV10 elastic constants in VASP, 6 runs (97 to 102 atoms): 1,375 to 2,413 s each on 16 vCPUs (AMD EPYC, Intel Xeon).", "HSE06 levels in VASP, 4 runs (97 to 102 atoms): 132 to 247 s each on 16 vCPUs (AMD EPYC, Intel Xeon).", "r²SCAN optical spectrum in VASP, 4 runs (97 to 102 atoms): 401 to 869 s each on 16 vCPUs (AMD EPYC, Intel Xeon)."]}